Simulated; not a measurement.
{"formula": "Y3Ir2Ga2", "space_group": "Pbcm", "property": "Bader charges", "method": {"name": "r²SCAN, with Bader's analysis of the density", "program": "our DFT code", "known_error": "In our tests on over 100 crystals, our DFT code's and VASP's mean charges of an element differed by 0.01 e in the median, and by about 0.3 e at most, in perchlorates, where our DFT code's match a calculation with all the electrons."}, "notes": ["Sites are numbered by element in the order of the structure's list, and are given only where an element's atoms differ by 0.05 e or more.", "A Bader charge is not an oxidation state: in a salt it's usually smaller, and in an alloy it also counts how the atoms share the space.", "Our own script averages the atoms' charges, and gives any maximum of the density on a bond between two like atoms of a non-metal or metalloid to those atoms.", "Electrons between the atoms, as in an electride, count as an atom's unless the density has a maximum there.", "The values leave out spin–orbit coupling."], "structure": {"cell": {"a": 5.548, "b": 7.779, "c": 13.641}, "sites": [["Y", "4d", 0.121, 0.238, 0.25], ["Y", "8e", 0.3495, 0.6016, 0.0983], ["Ir", "8e", 0.1489, 0.5347, 0.5932], ["Ga", "4c", 0.1315, 0.25, 0], ["Ga", "4d", 0.378, 0.8951, 0.25]], "relaxed_in": "r²SCAN", "starting_structure": "a calculated one from the Alexandria database"}, "values": {"mean_charges_e": {"Y": 1.63, "Ir": -1.93, "Ga": -0.52}, "charges_of_unlike_sites_e": {"Ga1": -0.06, "Ga2": -0.98}, "mean_basin_volumes_Å3": {"Y": 16.2, "Ir": 27.9, "Ga": 21.4}}, "ground_state": {"method": "r²SCAN", "program": "our DFT code", "energy_above_hull_meV_per_atom": 0, "magnetic_order": "none"}, "run_times": {"this_property": ["Our DFT code, r²SCAN single point with Bader charges (28 atoms, 168 k-points): 66 s on 16 vCPUs (Intel Xeon)."]}}